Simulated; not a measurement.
{"formula": "TiAl3", "space_group": "I4/mmm", "property": "phonon spectrum", "method": {"name": "harmonic phonons by finite displacements in r²SCAN", "program": "The DFT code for the forces and phonopy 4.13 for the interpolation, with our own scripts for the force constants and sums", "known_error": "In our tests on crystals that r²SCAN makes metals without moments, the entropy at 298 K was typically 2% from the measured one and at worst 13% too low (13 crystals), the highest optical frequency at Γ, without any longitudinal shift, typically 4% and at worst 14% (14), and the zone's boundary wasn't tested."}, "notes": ["The force constants are from frozen waves at 10 distinct wavevectors, on a superlattice that is at least 10 Å across.", "The electrons are smeared by 0.15 eV, which weakens any anomaly that comes from the Fermi surface.", "The sums over the modes are given whether or not the crystal survives to each temperature, and leave out anharmonicity, thermal expansion and the electrons' part.", "The k-points can move a metal's low modes far: in our tests a denser mesh raised one by half in one metal, and made a large imaginary one real in another.", "An instability that the Fermi surface causes between the calculated wavevectors could be missed, as could a weak one to a uniform strain.", "The Debye temperature is that of a Debye spectrum with the same mean frequency, and can lie far from the usual one, which rests on the sound waves.", "The dispersion's lines are in the reciprocal axes of the conventional cell, and run from Γ up to the wave that doubles the primitive cell. A point with * is interpolated, which is least sure for the lowest branches, and can make a real mode imaginary.", "Wavevectors q are in the reciprocal axes of the conventional cell."], "caution": "The crystal's structure or ground state is in some doubt; see the notes after the results.", "structure": {"cell": {"a": 3.824, "c": 8.562}, "sites": [["Ti", "2a", 0, 0, 0], ["Al", "2b", 0, 0, 0.5], ["Al", "4d", 0, 0.5, 0.25]], "relaxed_in": "r²SCAN", "starting_structure": "a calculated one from the Materials Project"}, "values": {"has_imaginary_modes": false, "highest_frequency_cm-1": 392, "optical_frequencies_at_gamma_cm-1": [207, 237, 237, 269, 338, 349, 349, 361, 361], "frequencies_at_zone_boundary_cm-1": {"q = (1/2, 0, 1/2)": [165, 214, 257, 258, 260, 261, 290, 294, 306, 306, 310, 335], "q = (1/2, 1/2, 0)": [167, 167, 179, 184, 193, 253, 260, 264, 365, 372, 374, 385], "q = (0, 0, 1)": [178, 178, 178, 178, 229, 263, 266, 282, 344, 344, 365, 365]}, "dispersion_cm-1": {"(ζ, 0, 0)": {"ζ = 0": [0, 0, 0, 207, 237, 237, 269, 338, 349, 349, 361, 361], "ζ = 1/4*": [108, 138, 159, 213, 250, 263, 265, 324, 328, 338, 342, 348], "ζ = 1/2": [168, 225, 230, 250, 269, 276, 279, 291, 299, 315, 319, 335], "ζ = 3/4*": [177, 181, 211, 213, 242, 279, 282, 289, 321, 329, 349, 350], "ζ = 1": [178, 178, 178, 178, 229, 263, 266, 282, 344, 344, 365, 365]}, "(ζ, ζ, 0)": {"ζ = 0": [0, 0, 0, 207, 237, 237, 269, 338, 349, 349, 361, 361], "ζ = 1/8*": [58, 79, 138, 211, 231, 261, 267, 328, 330, 340, 355, 363], "ζ = 1/4": [108, 138, 216, 223, 243, 262, 273, 292, 311, 316, 367, 368], "ζ = 3/8*": [146, 173, 196, 204, 217, 241, 256, 286, 339, 358, 370, 380], "ζ = 1/2": [167, 167, 179, 184, 193, 253, 260, 264, 365, 372, 374, 385]}, "(0, 0, ζ)": {"ζ = 0": [0, 0, 0, 207, 237, 237, 269, 338, 349, 349, 361, 361], "ζ = 1/4*": [54, 54, 80, 221, 234, 234, 268, 334, 348, 348, 362, 362], "ζ = 1/2": [104, 104, 149, 222, 222, 244, 266, 321, 346, 346, 363, 363], "ζ = 3/4*": [145, 145, 203, 204, 204, 257, 265, 300, 345, 345, 365, 365], "ζ = 1": [178, 178, 178, 178, 229, 263, 266, 282, 344, 344, 365, 365]}}, "density_of_states": {"bin_width_cm-1": 20, "percent_of_modes": [0, 0, 0, 0, 1, 1, 2, 3, 6, 7, 8, 8, 10, 12, 7, 6, 9, 11, 8, 1]}, "mean_frequency_cm-1": 265, "mean_frequency_by_element_cm-1": {"Ti": 250, "Al": 269}, "debye_temperature_of_the_mean_frequency_K": 508, "widest_gap_cm-1": 0, "zero_point_energy_meV_per_atom": 49.2, "vibrational_free_energy_meV_per_atom": {"50 K": 49, "100 K": 48, "200 K": 39, "298 K": 21, "600 K": -74, "1000 K": -259}, "vibrational_entropy_J_per_K_mol_atoms": {"50 K": 0.5, "100 K": 3.8, "200 K": 13.5, "298 K": 21.6, "600 K": 37.8, "1000 K": 50.2}, "isochoric_heat_capacity_J_per_K_mol_atoms": {"50 K": 1.7, "100 K": 9.1, "200 K": 18.5, "298 K": 21.7, "600 K": 24.1, "1000 K": 24.6}, "isochoric_specific_heat_at_298_K_J_per_g_K": 0.673, "mean_on_site_force_constant_N_per_m": {"Ti": 189, "Al": 124}, "rms_displacement_along_one_axis_at_298_K_Å": {"Ti": 0.06, "Al": 0.075}, "rms_displacement_along_one_axis_at_0_K_Å": {"Ti": 0.039, "Al": 0.051}, "rms_displacement_by_axis_at_298_K_Å": {"Ti": {"c": 0.057, "perpendicular to c": 0.062}, "Al": {"c": 0.08, "perpendicular to c": 0.073}}}, "measured": ["The measured heat capacity is 22.62 J/(K·mol of atoms), at 298 K, by adiabatic calorimetry (Stuve and Ferrante, Bureau of Mines Report of Investigations 7834, 1974).", "The measured standard entropy is 23.1 J/(K·mol of atoms), at 298 K, by adiabatic calorimetry (Stuve and Ferrante, Bureau of Mines Report of Investigations 7834, 1974).", "A measured heat capacity is at constant pressure, and so tends to lie above one at constant volume. It also includes any share of the spins and of the conduction electrons.", "A measured entropy includes any share of the spins and of the conduction electrons, and what expansion adds, which a value at a fixed volume leaves out.", "Measured: Debye temperature 681 K (single crystal, 295 K, from elastic constants, ultrasonic velocities).", "Measured: heat capacity 90.48 J/(mol K) (powder, 298.15 K, adiabatic calorimetry).", "Measured: standard entropy 94.56 J/(mol K), or 23.64 J/(K·mol of atoms) (298 K).", "Measured: standard entropy 23.64 J/(K·mol of atoms) (298 K).", "Measured: standard entropy 92.4 J/(mol K) (powder, 298.15 K, adiabatic calorimetry)."], "ground_state": {"method": "r²SCAN", "program": "dft", "energy_above_hull_meV_per_atom": 9, "magnetic_order": "none"}, "notes_on_the_results": {"notes": ["The zone's boundary is listed only where a wave doubles the cell. The softest mode there has 100% of its kinetic energy on Al, and moves the atoms mostly along c. Al moves furthest.", "The spectrum has no gap wider than 6 cm⁻¹.", "The remaining notes are on the crystal's structure and ground state.", "The crystal lies 9 meV per atom above another structure of this formula, in space group I4/mmm too but with its atoms arranged differently."]}, "run_times": {"this_property": ["r²SCAN single point (4 atoms, 2,304 k-points): 7 s on 4 vCPUs (AMD EPYC).", "r²SCAN single point, 28 runs: from 8 s (4 atoms, 2,304 k-points) to 42 s (16 atoms, 576 k-points) on 16 vCPUs (AMD EPYC), summing to 11 min.", "phonopy, phonon spectrum and thermal properties from given force constants (4 atoms): 2 s on 4 vCPUs (AMD EPYC).", "phonopy, phonon density of states from given force constants (4 atoms): 2 s on 4 vCPUs (AMD EPYC).", "phonopy, phonon dispersion from given force constants (4 atoms): 2 s on 4 vCPUs (AMD EPYC).", "Together these used 3.1 vCPU-hours."]}}